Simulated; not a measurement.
{"formula": "Rb3BiPu2O9", "space_group": "C2", "property": "Bader charges", "method": {"name": "r²SCAN+U (U = 1 eV on Pu), with Bader's analysis of the density", "program": "our DFT code", "known_error": "In our tests on over 100 crystals, our DFT code's and VASP's mean charges of an element differed by 0.01 e in the median, and by about 0.3 e at most, in perchlorates, where our DFT code's match a calculation with all the electrons."}, "notes": ["Sites are numbered by element in the order of the structure's list, and are given only where an element's atoms differ by 0.05 e or more.", "A Bader charge is not an oxidation state: in a salt it's usually smaller, and in an alloy it also counts how the atoms share the space.", "Our own script averages the atoms' charges, and gives any maximum of the density on a bond between two like atoms of a non-metal or metalloid to those atoms.", "The values leave out spin–orbit coupling.", "The remaining notes are on the crystal's structure and ground state.", "An order of f orbitals can distort a crystal far more here than it really does.", "The ground state's two gaps alone don't show whether spin–orbit coupling has inverted the bands.", "With spin–orbit coupling a gap in r²SCAN+U is usually too narrow, unless the bands are inverted, so it needn't be nearer the real one than the gap without.", "r²SCAN+U can choose the wrong magnetic order, or give one to a crystal that really has none."], "caution": "The crystal's structure or ground state is in some doubt; see the notes after the results.", "values": {"mean_charges_e": {"Rb": 0.86, "Bi": 1.95, "Pu": 2.67, "O": -1.1}, "charges_of_unlike_sites_e": {"O1": -1.11, "O2": -1.24, "O3": -0.97, "O4": -1.13, "O5": -1.05}, "mean_basin_volumes_Å3": {"Rb": 23.5, "Bi": 18.8, "Pu": 14.2, "O": 15.2}}, "structure": {"cell": {"a": 10.682, "b": 6.266, "c": 7.613, "beta": 91.11}, "sites": [["Rb", "2a", 0, 0, 0], ["Rb", "4c", 0.1657, 0.5082, 0.6585], ["Bi", "2b", 0, 0.0323, 0.5], ["Pu", "4c", 0.1671, 0.4929, 0.1606], ["O", "2a", 0, 0.4933, 0], ["O", "4c", 0.0851, 0.2555, 0.3352], ["O", "4c", 0.0965, 0.71, 0.2919], ["O", "4c", 0.1741, 0.0054, 0.6888], ["O", "4c", 0.2418, 0.2732, 0.0201]], "relaxed_in": "r²SCAN+U (U = 1 eV on Pu)", "starting_structure": "a calculated one from the Alexandria database"}, "ground_state": {"method": "r²SCAN+U", "program": "our DFT code", "energy_above_hull_meV_per_atom": 24, "magnetic_order": "antiferromagnetic"}, "notes_on_the_results": {"notes": ["The remaining notes are on the crystal's structure and ground state.", "The crystal's relaxation began in space group P-3m1 with 15 atoms in the primitive cell, and didn't keep that symmetry.", "The ground state's moments on plutonium are the spins alone, without the orbital moments that spin–orbit coupling brings. The real moments on plutonium, and their order, may be quite different, or they may vanish."]}, "run_times": {"this_property": ["Our DFT code, r²SCAN+U single point with Bader charges (15 atoms, 144 k-points, spin-polarised): 85 s on 16 vCPUs (Intel Xeon)."]}}